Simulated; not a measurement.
{"formula": "LaIn2", "space_group": "Imma", "property": "surface energy and work function", "of": {"face": "(1 0 1)", "termination": "La, with 2 In at 1.19 Å beneath it as cut"}, "method": {"name": "r²SCAN on a slab", "program": "dft", "known_error": "In our r²SCAN tests on four faces of Fe and Ni, work functions were 0.25 to 1.0 eV too low, and Fe's mean surface energy matched measurement; other magnets' are untested."}, "notes": ["The slab was started in the crystal's magnetic order, and no other was tried at the face.", "The surface stress is rough: in our test on one face of a metal, it went from 0.8 to 1.9 N/m with the mesh and the thickness.", "The cut breaks 29.8 La–In (3.48 to 3.99 Å), 5.0 In–In (2.91 Å) and 5.0 La–La (4.03 Å) bonds per nm², for the two new faces together.", "The slab is bare and stoichiometric. A learned potential (PET-OMat) chose its cut and starting positions, from which r²SCAN relaxed it. A reconstruction may have been missed, and no other thickness was tried."], "caution": "The crystal's structure or ground state is in some doubt; see the notes after the results.", "structure": {"cell": {"a": 4.778, "b": 7.75, "c": 9.219}, "sites": [["La", "4e", 0, 0.25, 0.0597], ["In", "8h", 0, 0.0536, 0.6597]], "relaxed_in": "r²SCAN", "starting_structure": "a calculated one from the Materials Project", "slab": {"atoms": 18, "thickness_A": 12.7, "surface_cell": {"a": 6.48, "b": 6.48, "gamma": 106.5}}}, "values": {"surface_energy_J_per_m2": 0.96, "work_function_eV": 2.87, "tensile_surface_stress_averaged_over_directions_N_per_m": 1.5, "outer_atoms_move_out_from_slab_middle_A": {"La": -0.22}}, "ground_state": {"method": "r²SCAN", "program": "dft", "energy_above_hull_meV_per_atom": 0, "magnetic_order": "ferromagnetic"}, "notes_on_the_results": {"notes": ["Another cut of this face gives 0.98 J/m².", "The remaining notes are on the crystal's structure and ground state.", "Learned potentials relaxed some other structures of this formula and put them higher, and DFT didn't calculate them, so one may still be lower.", "DFT often gives a metal weak moments that the real one lacks, so this one's may not be real."]}, "run_times": {"this_property": ["The learned potential PET-OMat, first guess at the structure, which DFT may not use (6 atoms): 13 s on 4 vCPUs (Intel Xeon).", "The learned potential PET-OMat, screening and relaxations of candidate slabs, 4 runs (at most 96 atoms): from 23 s (1 face) to 77 s (12 faces) on 16 vCPUs, summing to 2.5 min.", "r²SCAN relaxation in a fixed cell, 6 runs (spin-polarised, cell with vacuum): from 47 s (18 atoms, 40 k-points, 5 steps) to 3.3 min (12 atoms, 64 k-points, 14 steps) on 16 vCPUs, summing to 11 min.", "r²SCAN single point, 9 runs: from 26 s (12 atoms, 144 k-points, cell with vacuum) to 3.2 min (6 atoms, 1,584 k-points, spin-polarised) on 16 vCPUs (Intel Xeon), summing to 14 min.", "Together these used 7.1 vCPU-hours.", "These runs were for 5 cuts of its faces together."]}}